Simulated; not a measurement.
{"formula": "CrRu3Si2", "space_group": "P4/mmm", "property": "relaxed structure and formation energy", "method": {"name": "r²SCAN", "program": "dft", "known_error": "On magnetic metals in our tests, it missed measured formation enthalpies by 0.08 eV per atom and volumes by 2% on average. Its competing phases and elements may have used any of our builds. Put on one zero, their energies agreed within 0.13 meV per atom in nine of ten, but about one magnetic run in fifty ended in another state."}, "notes": ["A learned potential took the relaxation's first steps, and DFT finished it. No distortion of lower symmetry was looked for, except any that an order of spins or orbitals brings, so the crystal may be unstable against one.", "The hull is built from a list of measured and predicted phases of these elements, in the same method. Most of those were relaxed by a learned potential and then loosely by DFT, which in a few left the potential's cell as it was.", "In our tests the cohesive energies of 22 transition metals missed by 0.4 eV per atom on average, and a compound carries its elements' errors in proportion.", "The states at the Fermi level are averaged over about 0.1 eV.", "A label such as Ru1 counts that element's sites, in the structure's order.", "Our list of phases has no other structure of this formula, so none was compared.", "r²SCAN puts the magnetic metals Cr, Fe and Co too low in energy beside many of their compounds, so one that has been made can seem unstable, most of all where that element is among its competing phases. In our tests, the formation energies of CoSb, Co₂P, Zr₂Co, HfCo₂, FeGe, FeSi and Cr₃Si lay about 0.1 to 0.2 eV per atom above measured ones, but those of Pt's alloys with Cr or Fe (CrPt₃, FePt, FePt₃ and Fe₃Pt) lay about as far below.", "r²SCAN can give a metal moments that are too large, or that the real one lacks, and can choose the wrong order."], "structure": {"cell": {"a": 2.905, "c": 9.024}, "sites": [["Cr", "1a", 0, 0, 0], ["Ru", "1d", 0.5, 0.5, 0.5], ["Ru", "2h", 0.5, 0.5, 0.1836], ["Si", "2g", 0, 0, 0.3346]], "relaxed_in": "r²SCAN", "before_relaxation": {"source": "a calculated one from the Alexandria database", "space_group": "P4/mmm", "cell": {"a": 2.925, "c": 9.053}, "sites": [["Cr", "1a", 0, 0, 0], ["Ru", "1d", 0.5, 0.5, 0.5], ["Ru", "2h", 0.5, 0.5, 0.1799], ["Si", "2g", 0, 0, 0.3352]]}}, "values": {"formation_energy_eV_per_atom": -0.469, "energy_above_hull_meV_per_atom": 97, "cohesive_energy_eV_per_atom": 5.75, "band_gap_eV": 0.0, "states_at_fermi_level_per_eV_per_atom": 0.4, "unenhanced_sommerfeld_coefficient_mJ_per_K2_per_mol_of_atoms": 0.95, "density_g_per_cm3": 8.97, "volume_Å3_per_atom": 12.69, "magnetic_order": "antiferromagnetic", "kind_of_order_is_decided_in_this_method": true, "net_moment_μB_per_formula_unit": 0.0, "dimensions_of_bonding": 3, "is_polar": false, "nearest_neighbours_Å": {"Ru–Si": 2.46, "Cr–Ru": 2.64}, "neighbours": {"Cr": "8 Ru at 2.64 Å, 4 Cr at 2.90 Å and 2 Si at 3.02 Å", "Ru1": "8 Si at 2.54 Å and 6 Ru (2 at 2.85 and 4 at 2.90 Å)", "Ru2": "4 Si at 2.46 Å, 4 Cr at 2.64 Å and 5 Ru (1 at 2.85 and 4 at 2.90 Å)", "Si": "8 Ru (4 at 2.46 and 4 at 2.54 Å), 5 Si (4 at 2.90 and 1 at 2.99 Å) and 1 Cr at 3.02 Å"}, "lowest_mixture_of_other_formulas": [{"formula": "Ru2CrSi", "space_group": "Fm-3m", "share_of_atoms": 0.667, "formation_energy_eV_per_atom": -0.519, "structure_is_from": "the Materials Project"}, {"formula": "RuSi", "space_group": "P2_13", "share_of_atoms": 0.333, "formation_energy_eV_per_atom": -0.66, "structure_is_from": "the Materials Project"}], "energy_above_that_mixture_meV_per_atom": 97}, "notes_on_the_results": {"notes": ["The formation energy is relative to antiferromagnetic bcc Cr, hcp Ru and diamond Si."]}, "run_times": {"relaxation_and_ground_state": ["The learned potential PET-OMat, first guess at the structure, which DFT may not use (6 atoms): 8 s on 4 vCPUs (Intel Xeon).", "r²SCAN single point, 11 runs: from 5 s (6 atoms, 128 k-points, spin-polarised) to 19 s (12 atoms, 392 k-points, spin-polarised, light settings) on 4 vCPUs (AMD EPYC), summing to 2.1 min.", "r²SCAN single point, 5 runs (spin-polarised): from 5 s (12 atoms, 300 k-points, light settings) to 18 s (24 atoms, 192 k-points, light settings) on 16 vCPUs (AMD EPYC), summing to 58 s.", "r²SCAN relaxation, 5 runs (spin-polarised): from 6 s (6 atoms, 486 k-points, 5 steps) to 27 s (12 atoms, 320 k-points, 6 steps) on 16 vCPUs, summing to 72 s.", "r²SCAN single point with band energies (12 atoms, 576 k-points, bands at 157 k-points, spin-polarised): 16 s on 16 vCPUs (AMD EPYC).", "Together these used 48 vCPU-minutes."]}}